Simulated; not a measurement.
{"property": "core-level binding energies and their shifts (XPS)", "surface": "bare RuAl(110)", "species": "SiH3 (silyl radical), after a reaction on the surface. It is split into SiH (bonded to the surface's Ru) and 2 × H (bonded to the surface's Ru). Within the adsorbate 2 Si–H bonds opened.", "structure_from": "r²SCAN+rVV10 in our DFT code relaxed it, after a search with a learned potential. That search was for the whole adsorbate and met this product on the way, so other products may lie lower, and the barrier to it wasn't calculated. In that functional it lies at -4.99 eV from the clean slab and the free adsorbate.", "series": ["Core levels of the products of the adsorption of SiHx on bare RuAl(110), changing the number of H", "Core levels of the products of the adsorption of SiH3 on bare silicides and aluminides, changing the compound"], "slab": "The slab was cut from the bulk crystal, with 4 atomic layers. The lowest 2 are held at the bulk's places. Here its cell has 32 Ru, 32 Al, Si and 3 H in all, on 1.00 nm², which makes 1.00 of the added species per nm².", "definition": "A binding energy is the energy that takes one electron out of that atom's core shell, with the other electrons relaxed and the nuclei held, as in the main line of an X-ray photoelectron spectrum (XPS). It counts from the Fermi level. For a shift from a gas, the clean face's work function is added. A shift is this line less the other, so that a positive one is a higher binding energy. Its initial-state part is the change in the depth of the shell's Kohn–Sham level without a hole, and its final-state part is the rest, which is negative where the hole is better screened. Satellites, multiplets and vibrations are left out.", "method": "Plane-wave PAW DFT in VASP 6.6.1, in r²SCAN, RPBE and PBEsol, all on that one structure, with a cutoff of 450 eV, real-space projectors, Gaussian smearing of 0.15 eV, a Γ-centred 3×3 mesh, and the Coulomb kernel cut off across the vacuum. The PAW files are Ru, Al_GW, Si_GW and H. Each energy is the difference of two self-consistent total energies, with and without the hole (ΔSCF). The hole is spherical and has no spin, and the rest of the core is frozen. The runs have no spin. The electron goes to the Fermi level. Our own classical correction, for a charge and its mirror image with the calculated dipole, takes out the repulsion of the hole's periodic images. Charges are Bader's, from critic2, and count the hole's own. They're only a rough guide to a shift, since a hole makes its atom's basin swell, and the border between two atoms of one element moves easily. So a species' gain of Bader electrons overstates what the hole draws from the slab, most of all where its atom is bonded to the surface. A bond here is a distance within about 0.4 Å of the sum of two covalent radii. For H that is 0.3 Å, so a line's fragment may be named without an H that bridges to the surface.", "scale": "The calculation gives only differences, so each functional is made to match one measured line of each element, which no shift depends on: Si 2p3/2 at 107.1 eV in SiH4 gas (our estimate from the 107.3 eV that Ozaki et al., 2016 give for Si 2p, which we take for the doublet's centre); Ru 3d5/2 at 280 eV from the Fermi level in ruthenium (as given by the X-Ray Data Booklet); Al 2p3/2 at 72.7 eV from the Fermi level in aluminium (as given by Preobrajenski et al., 2021).", "known_errors": "Our lab check was on faces of metals, clean and with atoms or small molecules. r²SCAN missed 19 measured shifts of the substrate's own top atoms by 0.07 eV on average, or 20% of their mean size (RPBE by 0.06 eV and PBEsol by 0.06 eV), and by 0.1 at most, and had the right sign in 15 of the 15 of 0.2 eV or more. It missed 34 binding energies by 0.20 eV on average, or 0.05% (RPBE by 0.26 eV and PBEsol by 0.27 eV), and by 0.7 at most. In a change of those from one species or surface to another it missed by 0.29 eV, or 23% of the changes' mean size. That met our own marks. It had no case like this one, with such a species on this sort of substrate, so these values' errors may be larger. The scale of Ru and Al is set in a metallic crystal, and carries over to other materials less well. On such scales r²SCAN's binding energies of gases were off from measurements by -0.1 to +0.1 eV for Sn, -1.2 to -0.3 eV for Ti, -1.1 to -0.3 eV for Cr, +0.3 to +0.4 eV for Fe and +0.2 to +0.9 eV for Co (at most 0.3%), and no other element was tested. A distance between such a line and another element's has that error too, and shifts between like compounds should be surer. On the molecules by which we chose the PAW files, r²SCAN's shifts differed on average from those of all-electron PySCF, whose whole core relaxes, by 0.18 eV for Si (7%; 6 molecules; 0.11 eV in the final-state part alone), 0.34 eV for Ru (5%; 3 molecules; 0.07 eV in the final-state part alone) and 0.15 eV for Al (6%; 6 molecules; 0.09 eV in the final-state part alone). In tests on Al, Cu or Ru, a line moved by 0.02 eV on average and 0.07 at most with the holes twice as far apart, at the same coverage (6 holes, in PBEsol); by 0.01 eV on average and 0.02 at most with a finer k-mesh (6 holes, in PBEsol); by 0.04 eV on average and 0.14 at most with a cutoff of 600 eV and exact projectors (6 holes, in r²SCAN). At the top of a tall species the holes' distance moved one by 0.11 eV. No thicker slab of a metal was tested. No shift of a surface species from a free molecule was checked against measurements, and such a one also has the error of the face's vacuum level. The lines are for this coverage, and include the field of the species in the other cells. In three PBEsol tests outside metals, a quarter of the coverage moved a line by 0.14 to 0.37 eV, or 14 to 27% of the species' change to the vacuum level. A line also depends on its structure: bonds 0.02 Å shorter moved one molecule's Hf 4f by 0.22 eV.", "substrate": {"about": "Its own lines are of a hole in a supercell of 128 atoms of the bulk crystal, at the slab's calculated lattice. The scales' crystals have lattices of their own, so even a pure metal's line can differ a little from the one that sets its scale.", "binding_energy_eV": {"Ru 3d5/2": {"r²SCAN": 278.67, "RPBE": 278.71, "PBEsol": 278.68}, "Al 2p3/2": {"r²SCAN": 71.62, "RPBE": 71.71, "PBEsol": 71.67}}, "clean_face's_work_function_eV": {"r²SCAN": 4.75, "RPBE": 4.58, "PBEsol": 4.8}, "work_function_with_the_species_in_r²SCAN_eV": 4.62}, "lines": [{"line": "Si 2p3/2", "atom": "Si1", "which_is": "Si in SiH, bonded to H, and to 2 Ru of the surface", "atoms_like_it_with_itself": 1, "bond_lengths_ang": {"H": [1.5], "surface Ru": [2.27, 2.27]}, "height_over_the_clean_face's_outermost_heavy_atom_ang": 1.8, "binding_energy_eV": {"r²SCAN": 99.2, "RPBE": 99.26, "PBEsol": 99.37}, "shifts": [{"from": "free SiH4's Si bonded to 4 H", "eV": {"r²SCAN": -3.16, "RPBE": -3.26, "PBEsol": -2.94}, "initial-state_part_in_r²SCAN_eV": 0.91, "final-state_part_in_r²SCAN_eV": -4.07}], "in_r²SCAN": {"bader_charge_without_and_with_the_hole_e": [1.13, -0.03], "species'_gain_of_bader_electrons_with_the_hole": 1.81, "correction_for_the_hole's_images_already_included_eV": 0.0}}, {"line": "Ru 3d5/2", "atom": "Ru2", "which_is": "surface Ru bonded to H, 6 Al and 4 Ru, and to Si of the species", "atoms_like_it_with_itself": 2, "bond_lengths_ang": {"H": [1.76], "Al": [2.58, 2.58, 2.61, 2.61, 2.66, 2.67], "Ru": [2.95, 3.04, 3.04, 3.04], "species Si": [2.27]}, "height_over_the_clean_face's_outermost_heavy_atom_ang": 0.1, "binding_energy_eV": {"r²SCAN": 279.06, "RPBE": 279.08, "PBEsol": 279.02}, "shifts": [{"from": "the substrate's own line", "eV": {"r²SCAN": 0.4, "RPBE": 0.37, "PBEsol": 0.34}, "initial-state_part_in_r²SCAN_eV": 0.3, "final-state_part_in_r²SCAN_eV": 0.1}], "in_r²SCAN": {"bader_charge_without_and_with_the_hole_e": [-1.85, -1.7], "correction_for_the_hole's_images_already_included_eV": 0.0}}, {"line": "Ru 3d5/2", "atom": "Ru3", "which_is": "surface Ru bonded to H, 6 Al and 4 Ru", "atoms_like_it_with_itself": 2, "bond_lengths_ang": {"H": [1.86], "Al": [2.56, 2.56, 2.59, 2.6, 2.6, 2.61], "Ru": [2.95, 2.96, 3.01, 3.01]}, "height_over_the_clean_face's_outermost_heavy_atom_ang": 0.0, "binding_energy_eV": {"r²SCAN": 278.62, "RPBE": 278.66, "PBEsol": 278.64}, "shifts": [{"from": "the substrate's own line", "eV": {"r²SCAN": -0.04, "RPBE": -0.05, "PBEsol": -0.05}, "initial-state_part_in_r²SCAN_eV": 0.06, "final-state_part_in_r²SCAN_eV": -0.1}], "in_r²SCAN": {"bader_charge_without_and_with_the_hole_e": [-1.65, -1.5], "correction_for_the_hole's_images_already_included_eV": 0.0}}], "agreement_of_the_functionals": {"shifts_whose_sign_they_agree_on": 2, "shifts_whose_sign_they_disagree_on": 0, "other_shifts_within_0.1_eV_of_zero_in_one_or_more": 1, "their_mean_span": "0.13 eV, or 11% of the shifts' mean size"}, "clean_face's_top_atoms'_binding_energies_in_r²SCAN_eV": ["Ru bonded to 6 Al and 4 Ru, 0.0 Å deep: 278.53", "Ru bonded to 8 Al and 6 Ru, 2.1 Å deep: 278.81"], "structure": {"about": "In Å, with z along the outward normal. The atoms with lines are numbered, and the rest of the species and the slab's nearest atoms follow.", "cell_ang": [[11.907, 0.0, 0.0], [-5.954, 8.42, 0.0], [0.0, 0.0, 20.0]], "atoms": ["Si1 0.00 0.00 0.00", "Ru2 1.52 0.00 -1.68", "Ru3 -4.47 0.01 -1.75", "H 0.00 -0.05 1.50", "H 2.96 -0.29 -0.71", "H -2.96 -0.29 -0.71", "Ru -1.52 0.00 -1.68", "Al -5.95 -2.09 -1.79", "Al -5.95 2.09 -1.81", "Al 2.98 -2.13 -1.80", "Al 2.98 2.13 -1.81", "Al -2.98 2.13 -1.81", "Al -5.95 0.00 -3.89", "Al -3.00 0.00 -3.90", "Al 0.00 2.12 -1.80", "Al -2.98 -2.13 -1.80", "Al 0.00 -2.12 -1.80", "Al 0.00 0.00 -3.87", "Al 3.00 0.00 -3.90", "Ru 4.47 0.01 -1.75", "Ru -4.47 2.11 -3.90", "Ru -4.47 -2.11 -3.89", "Ru 1.49 -2.10 -3.88", "Ru 1.49 2.10 -3.88"]}, "run_times": ["the ground state of a slab in VASP, in PBEsol and then RPBE and then r²SCAN (68 atoms): 1,109 s on 16 vCPUs (AMD EPYC).", "a core hole of a slab in VASP, in PBEsol and then RPBE and then r²SCAN, 3 runs (68 atoms): 804 to 1,184 s each on 16 vCPUs (AMD EPYC)."]}